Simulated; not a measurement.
{"formula": "NSe2", "space_group": "P1", "property": "Raman spectrum", "method": {"name": "harmonic modes at Γ, from force constants by displacements in r²SCAN+rVV10, and Born charges and Raman tensors by perturbation theory in r²SCAN, with Placzek's formula for a powder's areas at 532 nm and 300 K, off resonance", "program": "The DFT code, with our own scripts for the modes, their symmetries and their areas", "known_error": "In our tests on 40 insulators, half of 110 measured Raman lines were met within 1.4%, and nine in ten within 7%; the line of largest area was the one that is measured strongest in 8 of 10 crystals (whose spectra we took from memory), and no efficiency was set against a measured one."}, "notes": ["Strongest means of largest area. Widths aren't calculated, and a narrow line may stand taller.", "Only a few kinds of bond are examined in naming a mode's motion, so it may also stretch others.", "Polar modes are given at their transverse frequencies, with only the Raman area that is scattered within about 15 cm⁻¹ of those. Their longitudinal and oblique waves scatter at other frequencies, and are left out of the lines, the total and the shares.", "Stability away from Γ wasn't calculated.", "The remaining notes are on the crystal's structure and ground state.", "The gap in r²SCAN+rVV10 is typically 20 to 30% too narrow, by our tests."], "caution": "Some of these results are doubtful; see the notes after them.", "values": {"lines_allowed_by_symmetry": 15, "strongest_line_cm-1": 52, "strongest_line_percent_of_area": 32, "strongest_line_efficiency_1e-9_per_cm_per_sr": 7900, "total_efficiency_1e-9_per_cm_per_sr": 25000, "lines": [{"frequency_cm-1": 41, "symmetry": "A", "area_percent_of_strongest": null, "kinetic_energy_and_motion": "N 92%; shifts N₂ groups"}, {"frequency_cm-1": 52, "symmetry": "A", "area_percent_of_strongest": 100, "kinetic_energy_and_motion": "Se 87%"}, {"frequency_cm-1": 61, "symmetry": "A", "area_percent_of_strongest": 12, "kinetic_energy_and_motion": "N 68%, Se 32%"}, {"frequency_cm-1": 69, "symmetry": "A", "area_percent_of_strongest": 7, "kinetic_energy_and_motion": "Se 75%, N 25%"}, {"frequency_cm-1": 80, "symmetry": "A", "area_percent_of_strongest": "<1", "kinetic_energy_and_motion": "N 87%; shifts N₂ groups"}, {"frequency_cm-1": 97, "symmetry": "A", "area_percent_of_strongest": 24, "kinetic_energy_and_motion": "N 66%, Se 34%"}, {"frequency_cm-1": 103, "symmetry": "A", "area_percent_of_strongest": 18, "kinetic_energy_and_motion": "Se 80%, N 20%"}, {"frequency_cm-1": 112, "symmetry": "A", "area_percent_of_strongest": 3, "kinetic_energy_and_motion": "N 83%, Se 17%; turns N₂ groups"}, {"frequency_cm-1": 122, "symmetry": "A", "area_percent_of_strongest": 28, "kinetic_energy_and_motion": "Se 82%, N 18%"}, {"frequency_cm-1": 133, "symmetry": "A", "area_percent_of_strongest": 26, "kinetic_energy_and_motion": "Se 97%"}, {"frequency_cm-1": 211, "symmetry": "A", "area_percent_of_strongest": 67, "kinetic_energy_and_motion": "Se 100%; stretches Se–Se"}, {"frequency_cm-1": 244, "symmetry": "A", "area_percent_of_strongest": 25, "kinetic_energy_and_motion": "Se 100%; stretches Se–Se"}, {"frequency_cm-1": 255, "symmetry": "A", "area_percent_of_strongest": 3, "kinetic_energy_and_motion": "Se 100%; stretches Se–Se"}, {"frequency_cm-1": 279, "symmetry": "A", "area_percent_of_strongest": 1, "kinetic_energy_and_motion": "Se 100%; stretches Se–Se"}, {"frequency_cm-1": 2391, "symmetry": "A", "area_percent_of_strongest": 1, "kinetic_energy_and_motion": "N 100%; stretches N–N"}], "optical_modes_by_where_symmetry_allows_them": {"Raman and infrared": "15A"}, "mean_electronic_permittivity": 5.18}, "structure": {"cell": {"a": 4.513, "b": 5.789, "c": 7.069, "alpha": 68.32, "beta": 78.97, "gamma": 90.04}, "sites": [["N", "1a", 0, 0, 0], ["N", "1a", 0.2155, 0.1086, 0.9667], ["Se", "1a", 0.3373, 0.0648, 0.4414], ["Se", "1a", 0.5075, 0.734, 0.6882], ["Se", "1a", 0.6919, 0.4179, 0.2838], ["Se", "1a", 0.8654, 0.5264, 0.5298]], "relaxed_in": "r²SCAN+rVV10", "starting_structure": "a calculated one from the Open Quantum Materials Database"}, "ground_state": {"method": "r²SCAN+rVV10", "program": "dft", "energy_above_hull_meV_per_atom": 62, "magnetic_order": "none"}, "notes_on_the_results": {"notes": ["Its lines under 50 cm⁻¹ aren't counted among the strongest, in the shares or in the efficiencies. They lie close to the laser's own line, and their areas go nearly as the inverse square of an unsure frequency. As calculated, and in percent of the strongest line above 50 cm⁻¹, the area is 2 at 41 cm⁻¹.", "The line at 211 cm⁻¹ is 67% as strong as the strongest, so the calculation's error could make them change places.", "For the three strongest lines above 50 cm⁻¹, the sites with at least 15% of the kinetic energy are: Se4 (28%), Se1 (27%), Se3 (17%) and Se2 (16%) in the A line at 52 cm⁻¹; Se2 (26%), Se4 (25%), Se3 (25%) and Se1 (23%) in the A line at 211 cm⁻¹; Se4 (26%), Se1 (26%) and Se2 (17%) in the A line at 122 cm⁻¹. An element's sites are numbered in the structure's order.", "With a least direct gap of only 1.15 eV in r²SCAN+rVV10, the Raman strengths are rough, and in our test a gap of 1.2 eV gave ZnO the wrong strongest line. They grow fast as a gap narrows, so any error in the gap shows in them, and a laser of 2.33 eV that is near the real gap, or above it, gives other strengths, by resonance.", "The remaining notes are on the crystal's structure and ground state.", "The crystal's relaxation moved far from the starting structure."]}, "run_times": {"this_property": ["r²SCAN+rVV10 finite-difference Γ-point phonons with their ground state (6 atoms, 144 k-points): 3.4 min on 16 vCPUs (Intel Xeon).", "r²SCAN DFPT permittivity and Born charges with their ground state (6 atoms, 144 k-points, further k-points of its own for the field's response): 61 s on 16 vCPUs (AMD EPYC).", "r²SCAN DFPT Raman tensors and χ⁽²⁾ with their ground state (6 atoms, 80 k-points, 378-point k-mesh for the density and further k-points of its own for the field's response): 4.3 min on 16 vCPUs (AMD EPYC).", "Together these used 2.3 vCPU-hours."]}}